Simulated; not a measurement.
{"formula": "GdY3O6", "space_group": "C2", "property": "Mössbauer parameters", "of": {"nucleus": "155Gd"}, "method": {"name": "r²SCAN", "program": "dft", "known_error": "In our tests its isomer shifts missed 17 measured ones by 0.02 mm/s on average, of a range of 0.7."}, "notes": ["The parameters are for atoms at rest. Velocities are for the γ ray of 86.5 keV. The coupling is eQVzz, for the ground level's tabulated quadrupole moment Q of +1270 mb (Stone, IAEA, INDC(NDS)-0833, 2021). A site's number counts its element's sites in the structure's order.", "The isomer shift is against a source in SmPd₃, from the density at the nucleus by a straight line that is fitted to the measured shifts of 17 sites. Thirteen of those sites are in closely related silicides, and none is in an oxide. In our tests on three metals, Vzz was 0.4 to 1.6 times the measured one.", "Spin–orbit coupling is left out, which can move the gradients at and beside Gd. In our tests it moved some heavy elements' by next to nothing, and Bi's in Bi₂Se₃ by over half.", "The gradients are those of the magnetic state, whose order, uneven filling of the orbitals or slight distortion can give a site a gradient or an asymmetry that the structure's symmetry forbids.", "The remaining notes are on the crystal's structure and ground state.", "The gap in r²SCAN is typically 20 to 30% too narrow, by our tests.", "r²SCAN can choose the wrong magnetic order, or give one to a crystal that really has none."], "caution": "The crystal's structure or ground state is in some doubt; see the notes after the results.", "values": {"sites": {"Gd1": {"isomer_shift_mm_per_s": 0.48, "quadrupole_coupling_mm_per_s": -6.36, "Vzz_1e21_V_per_m2": -14.4, "asymmetry": 0.43, "Vzz_axis": "at 46° to its shortest bond (to O)"}, "Gd2": {"isomer_shift_mm_per_s": 0.48, "quadrupole_coupling_mm_per_s": -6.42, "Vzz_1e21_V_per_m2": -14.6, "asymmetry": 0.44, "Vzz_axis": "at 46° to its shortest bond (to O)"}, "Gd3": {"isomer_shift_mm_per_s": 0.48, "quadrupole_coupling_mm_per_s": -6.12, "Vzz_1e21_V_per_m2": -13.9, "asymmetry": 0.6, "Vzz_axis": "at 44° to its shortest bond (to O)"}}, "mean_isomer_shift_mm_per_s": 0.48}, "structure": {"cell": {"a": 15.073, "b": 10.658, "c": 10.653, "beta": 134.97}, "sites": [["Gd", "2a", 0, 0, 0], ["Gd", "2a", 0, 0.4985, 0], ["Gd", "4c", 0.0322, 0.7174, 0.7814], ["Y", "2b", 0, 0.4344, 0.5], ["Y", "2b", 0, 0.9358, 0.5], ["Y", "4c", 0.0329, 0.2174, 0.2837], ["Y", "4c", 0.2478, 0.2166, 0.7483], ["Y", "4c", 0.2498, 0.218, 0.2498], ["Y", "4c", 0.2496, 0.4673, 0.9665], ["Y", "4c", 0.2496, 0.9673, 0.5318], ["O", "4c", 0.1084, 0.0876, 0.5098], ["O", "4c", 0.1103, 0.3457, 0.2104], ["O", "4c", 0.1109, 0.5866, 0.707], ["O", "4c", 0.1127, 0.8467, 0.0149], ["O", "4c", 0.1189, 0.3163, 0.7594], ["O", "4c", 0.1211, 0.1202, 0.9787], ["O", "4c", 0.121, 0.8177, 0.4821], ["O", "4c", 0.1232, 0.6188, 0.264], ["O", "4c", 0.1518, 0.3579, 0.5221], ["O", "4c", 0.1528, 0.0782, 0.2837], ["O", "4c", 0.1523, 0.8598, 0.7815], ["O", "4c", 0.1534, 0.5764, 0.0231]], "relaxed_in": "r²SCAN", "starting_structure": "a guess, made by putting other elements into another crystal's structure, and relaxing or resizing it with learned potentials"}, "ground_state": {"method": "r²SCAN", "program": "dft", "energy_above_hull_meV_per_atom": 1, "magnetic_order": "ferrimagnetic", "kind_of_order_is_decided_in_this_method": false}, "notes_on_the_results": {"notes": ["No hyperfine field is given, since in our tests at Eu and Gd its contact part was 3 to 8 times the whole measured field.", "The remaining notes are on the crystal's structure and ground state.", "The magnetic order is undecided, since the lowest states are too close to rank with confidence. Its opposed Gd moments are equal, as in an antiferromagnet, and it counts as ferrimagnetic only because no symmetry relates their sites."]}, "run_times": {"this_property": ["r²SCAN single point with electric field gradients (40 atoms, 4×4×4 k-mesh, spin-polarised): 2.0 min on 16 vCPUs (AMD EPYC)."]}}